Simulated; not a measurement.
{"formula": "HfO2", "space_group": "P2_1/c", "property": "point defect", "of": {"defect": "Al on Hf's site"}, "method": {"name": "HSE06 supercell at one k-point, with the atoms relaxed from where r²SCAN left them after a search in PBEsol, and corrected for its size, with r²SCAN's changes of energy in a larger supercell of 144 atoms", "program": "VASP 6.6.1, with our DFT code for the band gap and the permittivities, and pydefect 0.10.1 for the correction", "known_error": "Only two deep acceptors' levels were checked, which were 0.06 and 0.13 eV deeper than measured; it binds localised holes less deeply than our study in r²SCAN, by up to 2 eV in the widest gaps; those tests had no larger supercell and no relaxation in the hybrid."}, "notes": ["Charges from +1 to −1 were calculated, in a supercell of 72 atoms whose images lie 9.5 Å apart. There, at one mean-value k-point, away from Γ, VASP relaxed 28 defect structures with PBEsol, and then, with r²SCAN, the best at each charge that the defect held. A relaxation stops, often at its first step in the second functional, once it is predicted to gain under 4 meV more in the first or 8 meV in the second, and that gain is counted. One that runs out of steps may have up to 50 meV left. The size correction (after Kumagai and Oba) uses a static permittivity of 15 to 20 by axis.", "This Al has no valence electron left to give once the defect's charge is −1, so at +1 the further holes are on the host's atoms, some of which may have formed a new bond. Only the nearest neighbours are listed, so longer bonds may be left out.", "The remaining notes are on the crystal's structure and ground state.", "The gap in r²SCAN is typically 20 to 30% too narrow, by our tests."], "caution": "Some of these results are doubtful; see the notes after them.", "structure": {"cell": {"a": 5.115, "b": 5.181, "c": 5.296, "beta": 99.48}, "sites": [["Hf", "4e", 0.2238, 0.0419, 0.2918], ["O", "4e", 0.0519, 0.7424, 0.5216], ["O", "4e", 0.4302, 0.1667, 0.6556]], "relaxed_in": "r²SCAN", "starting_structure": "a measured one from the Crystallography Open Database"}, "values": {"host_band_gap_eV": 5.72, "stable_charges": [1, -1], "transition_levels": [{"charges": "+1/-1", "above_valence_band_eV": 1.14, "below_conduction_band_eV": 4.57}]}, "ground_state": {"method": "r²SCAN", "program": "our DFT code", "energy_above_hull_meV_per_atom": 0, "magnetic_order": "none"}, "notes_on_the_results": {"notes": ["VASP then relaxed the perfect cell and four of the defect's structures in HSE06, on the same lattice. The perfect cell's atoms moved by up to 0.01 Å, which gained 0.02 eV, and the defect's structures were given the same moves beforehand. The valence-band top is the perfect cell's highest level, moved by r²SCAN's step from its k-point to the true top. The gap of 5.72 eV is HSE06's by our DFT code on r²SCAN's structure, plus the 0.03 eV by which relaxing widened it at the cell's k-point. These values leave out spin–orbit coupling, which hardly changes the ground state's gap.", "With r²SCAN, VASP also relaxed the states that are stable or nearly so in a larger supercell, of 144 atoms whose images lie 12.4 Å apart, and corrected them likewise. That changed their energies by +0.07 eV at +1, +0.02 eV at 0 and +0.03 eV at −1. HSE06 wasn't run in that cell, and its energies at those charges are given the same changes.", "As the Fermi level rises through the gap, the defect's charge goes from +1 to −1. (+1/−1) lies 1.14 eV above the valence-band top and 4.57 eV below the conduction-band bottom. It takes more than one electron at once (negative U), and there the charge 0 lies 0.31 eV higher.", "Counting from the valence-band top, the study from r²SCAN's energies, in HSE06's gap of 5.69 eV on r²SCAN's structure, has (+1/0) unsettled at 0.78 eV; (0/−1) at 1.16 eV. That study's energy at a charge of 0 isn't plain r²SCAN's, whose self-interaction tends to spread a carrier. The trapped hole's energy is taken from its orbital, as calculated in the same structure without that carrier.", "At a charge of −1, it has 6 O at 1.87 to 2.16 Å, where Hf had 7 O at 2.04 to 2.25 Å. At a charge of +1, it has 5 O at 1.81 to 2.00 Å, where Hf had 7 O at 2.04 to 2.25 Å, and lies 0.5 Å off the site, and one O atom has moved 1.1 Å off its site.", "The defect's own relaxation in HSE06 gained 0.03 eV at +1, 0.43 eV at 0 and 0.01 eV at −1. With self-interaction taken out, the study in r²SCAN traps a hole 1.16 eV from the valence-band top, at a charge of 0. Methods can differ by half an eV or more on such a carrier, even on one structure.", "The following capture's numbers are only for information, and aren't settled, since one of its two states isn't counted as stable. At a charge of 0 the defect can capture an electron from the conduction-band bottom, which frees 4.88 eV. The atoms then move, by 3.4 amu^½ Å in mass-weighted distance, and give 1.51 eV to phonons, so the emission peaks at 3.38 eV. Of that relaxation, 0.38 eV is the correction for the cell's size, mostly for the ions' polarisation beyond it. The motion and its forces are only those within the cell. By the forces that set off that motion, the phonons' mean energy is 50 meV, and so the Huang–Rhys factor is 30. That makes the band 0.65 eV wide at half its height in the cold, and 0.75 eV at 300 K. The two states' parabolas cross 1.9 eV up, which is the classical barrier to capture without light. Any error in HSE06's gap passes into these energies. This capture is at the level (0/−1), 0.83 eV above the valence-band top and 4.88 eV below the conduction-band bottom. That isn't among the levels above, since the state at a charge of 0 misses being stable by 0.31 eV where it comes nearest. In that state, with one unpaired electron and 78% of the atoms' spin on one O, it has 6 O at 1.85 to 2.09 Å, where Hf had 7 O at 2.04 to 2.25 Å, and lies 0.4 Å off the site.", "HSE06 often makes so wide a gap too narrow, by a few tenths of an eV or, in the widest, by over 2 eV, so levels may lie further from one edge or both than is given, and one just inside the true gap may be missed."]}, "run_times": {"this_property": ["Our DFT code, r²SCAN single point (12 atoms, 72 k-points): 15 s on 4 vCPUs (Intel Xeon).", "Our DFT code, HSE06 single point with band energies (12 atoms, 40 k-points, bands at 5 k-points): 63 s on 16 vCPUs (Intel Xeon).", "Our DFT code, r²SCAN single point with band energies (12 atoms, 126 k-points, bands at 4 k-points): 15 s on 4 vCPUs (Intel Xeon).", "Our DFT code, r²SCAN DFPT Γ-point phonons, permittivity and Born charges with their ground state (12 atoms, 72 k-points, further k-points of its own for the field's response): 29 s on 16 vCPUs (Intel Xeon).", "pydefect, finite-size charge corrections, 43 runs: 2 to 4 s each on 4 vCPUs, summing to 1.7 min.", "Its runs, timed or not, include those on the perfect crystal, and the semilocal search for the defect's structures."]}}